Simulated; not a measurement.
{"formula": "ThRhH6", "space_group": "R-3m", "property": "Bader charges", "method": {"name": "r²SCAN, with Bader's analysis of the density", "program": "our DFT code", "known_error": "In our tests on over 100 crystals, our DFT code's and VASP's mean charges of an element differed by 0.01 e in the median, and by about 0.3 e at most, in perchlorates, where our DFT code's match a calculation with all the electrons."}, "notes": ["A Bader charge is not an oxidation state: in a salt it's usually smaller, and in an alloy it also counts how the atoms share the space.", "Our own script averages the atoms' charges, and gives any maximum of the density on a bond between two like atoms of a non-metal or metalloid to those atoms.", "Electrons between the atoms, as in an electride, count as an atom's unless the density has a maximum there.", "The values leave out spin–orbit coupling."], "structure": {"cell": {"a": 4.497, "c": 11.879}, "sites": [["Th", "3a", 0, 0, 0], ["Rh", "3b", 0, 0, 0.5], ["H", "18h", 0.1549, 0.8451, 0.2447]], "relaxed_in": "r²SCAN", "starting_structure": "a calculated one from the Alexandria database"}, "values": {"mean_charges_e": {"Th": 2.32, "Rh": -0.07, "H": -0.38}, "mean_basin_volumes_Å3": {"Th": 20.1, "Rh": 16.1, "H": 5.5}}, "ground_state": {"method": "r²SCAN", "program": "our DFT code", "energy_above_hull_meV_per_atom": 0, "magnetic_order": "none"}, "run_times": {"this_property": ["Our DFT code, r²SCAN single point with Bader charges (8 atoms, 11×11×11 k-mesh): 13 s on 4 vCPUs (Intel Xeon)."]}}